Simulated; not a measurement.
{"formula": "Ti6NiAl2", "space_group": "P-62m", "property": "Bader charges", "method": {"name": "r²SCAN, with Bader's analysis of the density", "program": "our DFT code", "known_error": "In our tests on over 100 crystals, our DFT code's and VASP's mean charges of an element differed by 0.01 e in the median, and by about 0.3 e at most, in perchlorates, where our DFT code's match a calculation with all the electrons."}, "notes": ["Sites are numbered by element in the order of the structure's list, and are given only where an element's atoms differ by 0.05 e or more.", "A Bader charge is not an oxidation state: in a salt it's usually smaller, and in an alloy it also counts how the atoms share the space.", "Our own script averages the atoms' charges, and gives any maximum of the density on a bond between two like atoms of a non-metal or metalloid to those atoms.", "Electrons between the atoms, as in an electride, count as an atom's unless the density has a maximum there."], "structure": {"cell": {"a": 7.395, "c": 3.067}, "sites": [["Ti", "3f", 0.3942, 0, 0], ["Ti", "3g", 0.7429, 0, 0.5], ["Ni", "1a", 0, 0, 0], ["Al", "2d", "1/3", "2/3", 0.5]], "relaxed_in": "r²SCAN", "starting_structure": "a calculated one from the Alexandria database"}, "values": {"mean_charges_e": {"Ti": 0.89, "Ni": -2.19, "Al": -1.56}, "charges_of_unlike_sites_e": {"Ti1": 0.84, "Ti2": 0.93}, "mean_basin_volumes_Å3": {"Ti": 13.1, "Ni": 20.6, "Al": 22.9}}, "ground_state": {"method": "r²SCAN", "program": "our DFT code", "energy_above_hull_meV_per_atom": 33, "magnetic_order": "none"}, "run_times": {"this_property": ["Our DFT code, r²SCAN single point with Bader charges (9 atoms, 784 k-points): 37 s on 4 vCPUs (AMD EPYC)."]}}